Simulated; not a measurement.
{"formula": "YAl3(BO3)4", "space_group": "R32", "property": "effective masses", "method": {"name": "r²SCAN without spin–orbit coupling or phonons, as the bare bands' conductivity masses, averaged over each edge's carriers at 300 K", "program": "The DFT code and BoltzTraP2 26.3.1"}, "notes": ["A carrier's mass is the harmonic mean over directions.", "The distance to the next band is the least at one k-point, among the states within 0.1 eV of the edge.", "A density-of-states mass gives the effective density of states at 300 K, and can lie under the conductivity mass where a band isn't parabolic.", "Values are capped at 50 mₑ. A heavier mass is only rough, and the interpolation's noise can make it far too light.", "Coordinates of k are in the reciprocal axes of the conventional cell.", "The remaining notes are on the crystal's structure and ground state.", "The gap in r²SCAN is typically 20 to 30% too narrow, by our tests."], "caution": "Some of these results are doubtful; see the notes after them.", "structure": {"cell": {"a": 9.286, "c": 7.224}, "sites": [["Y", "3a", 0, 0, 0], ["Al", "9d", 0.4441, 0, 0], ["B", "3b", 0, 0, 0.5], ["B", "9e", 0.557, 0, 0.5], ["O", "9e", 0.1488, 0, 0.5], ["O", "9e", 0.4087, 0, 0.5], ["O", "18f", 0.0332, 0.816, 0.1881]], "relaxed_in": "r²SCAN", "starting_structure": "a calculated one from the Materials Project"}, "values": {"electron_mass_mₑ": 4.0, "electron_masses_by_direction_mₑ": {"in the ab plane": 9.5, "along c": 1.9}, "electron_density_of_states_mass_mₑ": 7.2, "effective_density_of_conduction_states_at_300_K_per_cm3": 4.9e+20, "conduction_bottom_at": "near k = (0.04, 0, 0.56)", "distance_to_the_next_conduction_band_eV": 0.35, "hole_mass_mₑ": 40, "hole_masses_by_direction_mₑ": {"in the ab plane": 32, "along c": "over 50"}, "hole_density_of_states_mass_mₑ": 23, "effective_density_of_valence_states_at_300_K_per_cm3": 2.7e+21, "valence_top_at": "zone-boundary point k = (0, 1, 0.5)", "distance_to_the_next_valence_band_eV": 0.02}, "ground_state": {"method": "r²SCAN", "program": "dft", "energy_above_hull_meV_per_atom": 0, "magnetic_order": "none"}, "notes_on_the_results": {"notes": ["Holes, whose edge lies at the zone-boundary point k = (0, 1, 0.5): 31.6 mₑ in the ab plane and 91 along c, with a harmonic mean of 40.4. Their density-of-states mass, with all bands and valleys, is 22.8 mₑ. At the edge's own wavevector, the next band lies 0.42 eV lower. Among the states within 0.1 eV of the edge, that vertical distance falls to about 0.02 eV."], "on_the_method": {"known_error": "We have no test on bands as narrow as its electrons' and holes', whose masses depend strongly on the functional, and whose real carriers often hop as small polarons."}}, "run_times": {"this_property": ["r²SCAN single point with band energies, 3 runs (20 atoms, 4×4×4 k-mesh): from 10 s (bands at 22 k-points) to 29 s (bands at 44 k-points) on 4 vCPUs, summing to 51 s.", "r²SCAN single point with band energies, 3 runs (20 atoms, 4×4×4 k-mesh): from 9 s (bands at 178 k-points) to 16 s (bands at 320 k-points) on 16 vCPUs (AMD EPYC), summing to 40 s.", "BoltzTraP2, band interpolation and Boltzmann transport (20 atoms, 6 bands, 204 irreducible k-points): 6 s on 4 vCPUs (Intel Xeon).", "Together these used 14 vCPU-minutes."]}}